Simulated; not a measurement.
{"formula": "BiRuO4", "space_group": "Cmcm", "property": "band gap", "method": {"name": "HSE06, without phonons or spin–orbit coupling", "program": "dft", "known_error": "In our one test on a magnet of a 4d or 5d metal HSE06's gap was about 2 eV wider than the measured one, and in 44 magnetic insulators of 3d metals it missed by 0.7 eV on average."}, "notes": ["Whether the gap is direct is judged in the zone of the magnetic cell, which is twice as large as the crystal's primitive cell and folds its bands.", "Spin–orbit coupling, which is left out, may narrow this gap.", "In our tests on 266 insulators with bismuth, it took 0.45 eV off the gap in the median, and up to 1.7.", "HSE06 with spin–orbit coupling isn't set up here for magnets.", "The remaining notes are on the crystal's structure and ground state.", "The ground state's two gaps alone don't show whether spin–orbit coupling has inverted the bands.", "The magnetic orders were compared without spin–orbit coupling, which is strong on Ru, and can change which is lowest.", "r²SCAN can choose the wrong magnetic order, or give one to a crystal that really has none."], "values": {"band_gap_eV": 2.01, "gap_type": "indirect", "least_direct_gap_eV": 2.12, "band_gap_with_spin_orbit_eV": null}, "structure": {"cell": {"a": 3.853, "b": 14.692, "c": 5.498}, "sites": [["Bi", "4c", 0, 0.3149, 0.25], ["Ru", "4c", 0, 0.0854, 0.25], ["O", "4a", 0, 0, 0], ["O", "4c", 0, 0.5949, 0.25], ["O", "8f", 0, 0.188, 0.0145]], "relaxed_in": "r²SCAN", "starting_structure": "a calculated one from the Open Quantum Materials Database"}, "ground_state": {"method": "r²SCAN", "program": "dft", "energy_above_hull_meV_per_atom": 16, "band_gap_eV": 0.8, "band_gap_with_spin_orbit_eV": 0.74, "magnetic_order": "antiferromagnetic"}, "notes_on_the_results": {"notes": ["The remaining notes are on the crystal's structure and ground state.", "The crystal lies 16 meV per atom above another structure of this formula, one from Alexandria in space group P2_1/c."]}, "run_times": {"this_property": ["HSE06 single point with band energies (24 atoms, 24 k-points, bands at 6 k-points, spin-polarised): 57 s on 16 vCPUs (AMD EPYC)."]}}